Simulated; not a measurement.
{"formula": "Sc2MgCu3", "space_group": "P-3m1", "property": "orbital make-up of the electronic states", "method": {"name": "r²SCAN, with Löwdin's projections of the states", "program": "our DFT code", "known_error": "In our tests on 61 crystals, our DFT code and VASP agreed within 0.05 eV on a centre and 1 point on a share nine times in ten, but another choice of orbitals often changes a share by 10 to 60% of itself, and typically moves a centre by 0.1 eV, or by 0.3 for an early metal's d and 0.7 for a metal's p."}, "notes": ["Our DFT code projects the states on free atoms' orbitals, made orthogonal by Löwdin's method, and our own script averages over energy, so counts and shares are approximate.", "A shell's centre is the mean energy of the middle 80% of its filled states, over all its element's atoms, and its marks are the means around their 10% and 90% points. Its count includes its share of the bonds, so a formally empty shell has one too.", "Energies are from the Fermi level, and states are counted down to −12 eV, or −17 for Sc 3d. A shell may have gaps between its marks, so its centre is a mean and needn't be a level. Weight in a distant band can pull a mark far out, and the centre too.", "Densities of states are of both spins, and are converged to about 5%, except beside narrow peaks and in dips. Those at the Fermi level are averaged over about 0.1 eV, so beside a steep edge they take in its tail.", "The rest of the states lies in shells that aren't named, such as most elements' outer s, or in no orbital, as between the atoms. Most metals' empty p shells aren't projected on, so their neighbours' counts and shares take in part of that weight.", "The d shell of Sc is wide enough to take in part of the neighbours' states, so its weight in the filled states and at the Fermi level can be too high."], "values": {"filled_shells": {"Sc 3d": {"electrons_per_atom": 2.1, "centre_eV": -1.91, "lower_mark_eV": -4.2, "upper_mark_eV": -0.2}, "Cu 3d": {"electrons_per_atom": 9.7, "centre_eV": -3.3, "lower_mark_eV": -3.9, "upper_mark_eV": -2.7}}, "states_at_the_fermi_level_per_eV_per_atom": 0.6, "mean_states_per_eV_per_atom_in_ranges_from_the_fermi_level": {"−1.5 to 0 eV": 0.49, "−0.3 to 0 eV": 0.54, "0 to 0.3 eV": 0.64, "0 to 1.5 eV": 0.59}, "shares_at_the_fermi_level_percent": {"Sc 3d": 56, "Cu 3d": 8, "the rest": 36}, "states_at_the_fermi_level_per_eV_per_atom_of_its_element": {"Sc 3d": 1.0, "Cu 3d": 0.099}}, "structure": {"cell": {"a": 4.518, "c": 11.095}, "sites": [["Sc", "1a", 0, 0, 0], ["Sc", "1b", 0, 0, 0.5], ["Sc", "2d", "1/3", "2/3", 0.1736], ["Mg", "2d", "1/3", "2/3", 0.6664], ["Cu", "2c", 0, 0, 0.2505], ["Cu", "2d", "1/3", "2/3", 0.4209], ["Cu", "2d", "1/3", "2/3", 0.9214]], "relaxed_in": "r²SCAN", "starting_structure": "a calculated one from the Alexandria database"}, "ground_state": {"method": "r²SCAN", "program": "our DFT code", "energy_above_hull_meV_per_atom": 11, "magnetic_order": "none"}, "notes_on_the_results": {"notes": ["Within 1.5 eV of the Fermi level the density of states, per eV and atom and averaged over about 0.1 eV, is highest (0.89) at +0.75 eV. It stays above half of that from −0.97 to +0.93 eV. Within 1.5 eV of the Fermi level it is lowest (0.28) at +1.05 eV."]}, "run_times": {"this_property": ["Our DFT code, r²SCAN single point with density of states (12 atoms, 324 k-points, 1,734-point k-mesh for the density of states): 22 s on 16 vCPUs (AMD EPYC)."]}}